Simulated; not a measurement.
{"formula": "KNaPrTaO5", "space_group": "P4/nmm", "property": "refractive index and optical absorption", "method": {"name": "r²SCAN by independent particles, moved to HSE06's gap, without excitons, local fields, phonons or spin–orbit coupling", "program": "our DFT code"}, "notes": ["The 4f electrons of Pr are held in the core, so every transition from or to them is missing, and the real crystal can absorb light below these onsets.", "The onsets share the error of HSE06's gap. In our tests on 35 oxides of early transition metals to which it gave over 4 eV, HSE06's gap was always wider than the measured one, mostly an edge of absorption, by 1.0 eV on average.", "The remaining notes are on the crystal's structure and ground state.", "Pr is calculated as trivalent, with its 4f electrons held in the core, so their moment and levels are left out. Its PAW file is pslibrary's, regenerated with an added f projector that was set by agreement with VASP.", "The gap in r²SCAN is usually too narrow, but the 4f levels that are left out, above all Pr's and Tb's, can really lie inside a wide gap, and make the real one narrower still.", "The ground state's values with spin–orbit coupling are our DFT code's without it, plus the changes that VASP finds in r²SCAN, since our DFT code can't add it with our PAW files that hold 4f electrons in the core."], "values": {"refractive_index_at_long_wavelengths": 1.83, "electronic_permittivity": 3.35, "refractive_index_at_589_nm": 1.86, "refractive_index_at_589_nm_by_polarisation": {"across c": 1.86, "along c": 1.85}, "birefringence_at_long_wavelengths": 0.005, "birefringence_at_589_nm": 0.007, "abbe_number": 43, "onset_of_direct_absorption_at_1_per_μm_eV": 5.88, "onset_above_band_gap_eV": 0.98, "onset_of_direct_absorption_at_10_per_μm_eV": 6.51, "direct_absorption_at_589_nm_per_μm": 0, "efficiency_of_an_ideal_solar_cell_0.5_μm_thick_by_direct_absorption_percent": 0.0}, "structure": {"origin_choice": 2, "cell": {"a": 5.771, "c": 8.261}, "sites": [["K", "2a", 0.75, 0.25, 0], ["Na", "2c", 0.25, 0.25, 0.2406], ["Pr", "2b", 0.75, 0.25, 0.5], ["Ta", "2c", 0.25, 0.25, 0.7447], ["O", "2c", 0.25, 0.25, 0.9672], ["O", "8j", 0.0209, 0.0209, 0.6745]], "relaxed_in": "r²SCAN", "starting_structure": "a calculated one from the Materials Project"}, "ground_state": {"method": "r²SCAN", "program": "our DFT code", "energy_above_hull_meV_per_atom": 0, "magnetic_order_without_4f_moments": "none"}, "notes_on_the_results": {"notes": ["Every transition is moved up by 1.04 eV, which makes the least direct gap 4.91 eV, as in HSE06. That is also its band gap.", "The transition across r²SCAN's least direct gap, at Z, is forbidden or nearly so: its Kane energy 2|p|²/m is under 0.01 eV. The first transition at that point whose mean Kane energy is 1 eV or more lies 1.92 eV higher.", "Direct absorption that is under 1 per μm, but can still matter in a thick piece, begins at the least direct gap of 4.91 eV.", "Some polarisation reaches 1 per μm at 5.81 eV, and at 6.32 eV all of them do, a spread of 0.51 eV. By axis, it is first reached at 5.81 eV across c and 6.32 eV along c.", "Up to 12 eV, the mean ε₂, smoothed, has peaks of 3.1 at 6.9 eV, 4.9 at 8.5 eV, 5.3 at 9.3 eV and 5.6 at 10.1 eV."], "on_the_method": {"known_error": "We have no test with 4f electrons held in the core, and in our tests on 54 other crystals with direct gaps over 1.2 eV, it missed the refractive index measured below the gap by 3% on average."}}, "run_times": {"this_property": ["Our DFT code, HSE06 single point (18 atoms, 32 k-points): 45 s on 16 vCPUs (AMD EPYC).", "Our DFT code, r²SCAN single point with independent-particle optics, 2 runs (18 atoms, 64 k-points): 15 s (1 k-point for the optics, 53 empty bands) and 3.0 min (78 empty bands) on 4 vCPUs (AMD EPYC).", "Together these used 25 vCPU-minutes."]}}